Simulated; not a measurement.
{"formula": "In2O3", "space_group": "Pbca", "property": "Seebeck coefficient against doping and temperature", "of": {"carriers": "electrons"}, "method": {"name": "Boltzmann equation at a constant relaxation time, on HSE06's bands with spin–orbit coupling, as our own script fitted them to its levels and r²SCAN's", "program": "The DFT code and BoltzTraP2 26.3.1", "known_error": "In our only tests with gaps over 1 eV in r²SCAN, on three oxides and TiCoSb, whose gaps reach 2.2 eV, it fell short of all 14 measured coefficients, typically by a third. Our checks add no k-points between the lines that a note describes, so a value can occasionally be off by several times what they show, above all where many bands cross near an edge, as in a supercell."}, "notes": ["Each mass is that of one parabolic band with as many electrons and the same conductivity or Seebeck coefficient.", "The values without an axis are for grains of all orientations side by side.", "While one sign of carrier conducts, the coefficient depends on how the relaxation time changes with energy, and not on its length. The second set of values has scattering in proportion to the density of states, which in doped crystals missed measurements by more, nearly always falling short, and sometimes had the wrong sign.", "The highest power factor is sought among the dopings of 10¹⁷ to 10²¹ per cm³ that give the coefficient the carriers' own sign, and leave the Fermi level within 0.5 eV of the gap.", "Doping only moves the Fermi level in the static crystal's bands, which is crude at 10²¹ per cm³. Phonon drag and polarons are left out, and whether the crystal can be so doped or so heated isn't calculated.", "The remaining notes are on the crystal's structure and ground state.", "A real form can lie above another if it is made at high pressure or temperature. DFT can also misrank two forms, as r²SCAN puts rutile above anatase, and hcp Co above bcc.", "The gap of an oxide of Zn, Cd, In or tetravalent Sn in r²SCAN is often half the real one."], "caution": "Some of these results are doubtful; see the notes after them.", "values": {"net_doping_per_cm3": [1e+18, 1e+19, 1e+20, 1e+21], "seebeck_coefficient_microvolt_per_K": {"300 K": [-290, -117, -30, null], "600 K": [-379, -191, -60, null], "900 K": [-433, -240, -87, null]}, "seebeck_coefficient_with_scattering_by_density_of_states_microvolt_per_K": {"300 K": [-245, -84, -14, null], "600 K": [-331, -147, -32, null], "900 K": [-382, -192, -51, null]}, "seebeck_coefficient_by_axis_microvolt_per_K": {"a": {"300 K": [-289, -117, -30, null], "600 K": [-379, -191, -59, null], "900 K": [-432, -240, -86, null]}, "b": {"300 K": [-290, -118, -30, null], "600 K": [-379, -191, -59, null], "900 K": [-432, -240, -86, null]}, "c": {"300 K": [-290, -117, -29, null], "600 K": [-379, -191, -60, null], "900 K": [-433, -241, -89, null]}}, "conductivity_over_relaxation_time_1e18_per_ohm_m_s": {"300 K": [0.14, 1.3, 12, null], "600 K": [0.13, 1.3, 12, null], "900 K": [0.13, 1.3, 11, null]}, "conductivity_over_relaxation_time_by_axis_1e18_per_ohm_m_s": {"a": {"300 K": [0.14, 1.3, 12, null], "600 K": [0.13, 1.3, 12, null], "900 K": [0.13, 1.3, 11, null]}, "b": {"300 K": [0.14, 1.3, 12, null], "600 K": [0.13, 1.3, 11, null], "900 K": [0.13, 1.3, 11, null]}, "c": {"300 K": [0.14, 1.3, 12, null], "600 K": [0.13, 1.3, 12, null], "900 K": [0.13, 1.2, 11, null]}}, "fermi_level_above_the_conduction_band_bottom_eV": {"300 K": [-0.02, 0.08, 0.36, null], "600 K": [-0.09, 0.05, 0.35, null], "900 K": [-0.19, 0.0, 0.34, null]}, "conductivity_mass_in_electron_masses": {"300 K": [0.21, 0.21, 0.24, null], "600 K": [0.21, 0.22, 0.24, null], "900 K": [0.22, 0.22, 0.25, null]}, "seebeck_mass_in_electron_masses": {"300 K": [0.2, 0.2, 0.21, null], "600 K": [0.2, 0.21, 0.22, null], "900 K": [0.21, 0.21, 0.22, null]}, "highest_power_factor_over_relaxation_time_1e10_W_per_m_K2_s": {"300 K": 1.9, "600 K": 5.1, "900 K": 9.3}, "doping_at_that_power_factor_per_cm3": {"300 K": 8e+18, "600 K": 2e+19, "900 K": 4e+19}, "seebeck_coefficient_at_that_power_factor_microvolt_per_K": {"300 K": -134, "600 K": -134, "900 K": -134}, "gap_of_these_bands_eV": 2.61}, "structure": {"cell": {"a": 5.515, "b": 5.701, "c": 15.948}, "sites": [["In", "8c", 0.0001, 0.2026, 0.0707], ["In", "8c", 0.0025, 0.2432, 0.8182], ["O", "8c", 0.141, 0.1218, 0.2018], ["O", "8c", 0.1468, 0.6588, 0.5523], ["O", "8c", 0.2058, 0.5246, 0.8753]], "relaxed_in": "r²SCAN", "starting_structure": "a calculated one from the Materials Project"}, "ground_state": {"method": "r²SCAN", "program": "dft", "energy_above_hull_meV_per_atom": 32, "magnetic_order": "none"}, "notes_on_the_results": {"notes": ["The bands are r²SCAN's, corrected by a fit to HSE06's own levels at 36 k-points. Near the edges the fit misses a point that is left out of it by about 4 meV, on average.", "The bands have a gap of 2.61 eV, against a gap of 1.71 eV in r²SCAN with spin–orbit coupling.", "The sums count the calculated bands' states within 1.2 eV of the band edges, with BoltzTraP2's limit on the Fermi function's argument (fd._FD_XMAX) set to 60. For the second set, our script finds the mean squared velocity at each energy in bins of 0.005 meV, on up to eight randomly shifted k-meshes.", "BoltzTraP2 interpolated the bands from 423 k-points that symmetry leaves distinct, and misses further points near the edges by about 3 meV. The crystal's lattice planes lie up to 15.9 Å apart, so each k-point near a band edge was put on a line of 16 across the zone, at right angles to those planes. As a check, the sums were repeated with lines of half as many, and with a Fourier series that is smoother from one line to the next, each time with other random shifts. That changes the given tables of Seebeck coefficients and conductivities by 4% or less, with a coefficient's size taken as at least 86 μV/K and at most 500.", "A null Seebeck coefficient at one doping is where the Fermi level would lie over 0.5 eV beyond the gap, which wasn't calculated.", "The remaining notes are on the crystal's structure and ground state.", "The crystal lies 32 meV per atom above another structure of this formula, a measured one (COD 2310009) in space group Ia-3."]}, "run_times": {"this_property": ["r²SCAN+SOC single point with band energies, 6 runs (40 atoms, 18 k-points): from 28 s (bands at 9 k-points) to 76 s (bands at 28 k-points) on 16 vCPUs, summing to 5.2 min.", "Gaussian-process model of a hybrid's correction to the bands, 3 runs: 1 to 2 s each on 4 vCPUs (AMD EPYC), summing to 4 s.", "HSE06+SOC single point with band energies, 5 runs (40 atoms, 12 k-points, bands at 6 k-points, light settings): 8.7 to 11 min each on 8 vCPUs (Intel Xeon), summing to 50 min.", "r²SCAN+SOC single point with band energies, 7 runs (40 atoms, 18 k-points): from 77 s to 5.6 min (both of those: bands at 48 k-points) on 16 vCPUs (Intel Xeon), summing to 21 min.", "BoltzTraP2, band interpolation and Boltzmann transport, 3 runs (40 atoms, 34 bands): from 20 s (230 irreducible k-points) to 29 s (423 irreducible k-points) on 4 vCPUs (AMD EPYC), summing to 77 s.", "Together these used 14 vCPU-hours."]}}